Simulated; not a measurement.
{"formula": "BiRhO3", "space_group": "R3c", "property": "Bader charges", "method": {"name": "r²SCAN, with Bader's analysis of the density", "program": "our DFT code", "known_error": "In our tests on over 100 crystals, our DFT code's and VASP's mean charges of an element differed by 0.01 e in the median, and by about 0.3 e at most, in perchlorates, where our DFT code's match a calculation with all the electrons."}, "notes": ["A Bader charge is not an oxidation state: in a salt it's usually smaller, and in an alloy it also counts how the atoms share the space.", "Our own script averages the atoms' charges, and gives any maximum of the density on a bond between two like atoms of a non-metal or metalloid to those atoms.", "The values leave out spin–orbit coupling.", "The remaining notes are on the crystal's structure and ground state.", "With spin–orbit coupling a gap in r²SCAN is usually too narrow, so it needn't be nearer the real one than the gap without."], "caution": "The crystal's structure or ground state is in some doubt; see the notes after the results.", "values": {"mean_charges_e": {"Bi": 1.96, "Rh": 1.32, "O": -1.09}, "mean_basin_volumes_Å3": {"Bi": 17.0, "Rh": 12.0, "O": 11.0}}, "structure": {"cell": {"a": 5.692, "c": 13.243}, "sites": [["Bi", "6a", 0, 0, 0], ["Rh", "6a", 0, 0, 0.2323], ["O", "18b", 0.0935, 0.3647, 0.3002]], "relaxed_in": "r²SCAN", "starting_structure": "a calculated one from the Alexandria database"}, "ground_state": {"method": "r²SCAN", "program": "our DFT code", "energy_above_hull_meV_per_atom": 37, "magnetic_order": "none"}, "notes_on_the_results": {"notes": ["The remaining notes are on the crystal's structure and ground state.", "Another structure of this formula, one built by analogy with a form of CaRhO₃, in space group Cmcm, lies 37 meV per atom below the crystal.", "Another structure of this formula, one from the Materials Project in space group Pnma, lies 12 meV per atom below the crystal.", "In our tests on compounds of Rh, Ir, Pd, Pt or Au with oxygen or a halogen, so narrow a gap in r²SCAN was typically 45 to 65% narrower than HSE06's, which may itself be too wide."]}, "run_times": {"this_property": ["Our DFT code, r²SCAN single point with Bader charges (10 atoms, 7×7×7 k-mesh): 15 s on 4 vCPUs (AMD EPYC)."]}}